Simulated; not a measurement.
{"compound": "C3H9B3Cl9N3Si3", "formula": "C3H9B3Cl9N3Si3", "g_per_mol": 522.9, "smiles": "Cl[Si](Cl)(Cl)CB1NB(C[Si](Cl)(Cl)Cl)NB(C[Si](Cl)(Cl)Cl)N1", "crystal": "The start is a measured structure (Jaeschke and Jansen, 2004, Zeitschrift fuer Anorganische und Allgemeine Chemie 630 239; COD 1541772). As it's used here, it's in R3c and is made of molecules, with 2 C3H9B3Cl9N3Si3 in a primitive cell.", "method": "Plane-wave PAW DFT in VASP 6.6.1, at 520 eV, without spin–orbit coupling. rev-vdW-DF2 relaxed the crystal, with its cell and in its starting symmetry unless a mode at Γ proved clearly unstable, and the free molecule. r²SCAN-D4, r²SCAN+rVV10 and, in all but the dearest crystals, PBE0-D4 are single points on those structures. The compound is taken to stay this crystal and to evaporate whole: melting, other crystal forms, the loss of a ligand and decomposition weren't calculated, so a value doesn't show that it can be sublimed. Each molecule is in a cube that keeps it over 9 Å from its images, with a dipole correction. The crystal's k-mesh is 2×2×2 for its energies, in a primitive cell of 10.5×10.5×10.5 Å. PBE0's exact exchange is cut off at 7 Å in both phases. No larger or smaller molecule was tried in the vapour. Every method shares rev-vdW-DF2's harmonic vibrations. The crystal has no thermal expansion or disorder, which overstates the entropy of sublimation and the pressure. The gas is ideal, with one conformer and any mirror image. Above its melting point the real pressure is the liquid's, which is lower. The vibrations come from finite differences, of 0.007 Å in the gas and 0.007 Å in the crystal, in a cell of 60 atoms at one k-point, with Phonopy and no dipole–dipole correction. Imaginary modes count as real, and none as under 8 cm⁻¹. By our own approximation, each group that can turn has a weak further spring, so that its entropy tends to a free rotor's and doesn't grow without limit.", "known_errors": ["In a check against measurements, rev-vdW-DF2 met our marks for enthalpies and temperatures, but missed our mark for changes between like compounds. They're mostly halides, carbonyls, cyclopentadienyls and β-diketonates, with no amide or alkoxide. Some vibrations, single points and gases' shapes were redone after its first scores.", "On 69 measured crystals the enthalpy's mean error was 13% in rev-vdW-DF2, 13% in r²SCAN-D4, 19% in r²SCAN+rVV10 and 11% in PBE0-D4, with biases of +8%, +3%, +17% and +3%. Part of that is the measurements', as two of one compound differ by 13% on average, in the 39 that have several. In rev-vdW-DF2 the change between 92 like pairs was off by 14 kJ/mol (81% of its mean size), with the right sign in 40 of the 53 changes of 10 kJ/mol or more.", "On 29, the kelvins at which a measured pressure is reached were off by 8%, 12%, 8% and 12%, in that order of methods, and the pressures by a mean 1.0, 1.6, 1.0 and 1.7 powers of ten. For the 16 metal-organics, hypothetical packings included, log10 of the calculated pressure over the measured one averaged +1.2, +1.9, +0.1 and +2.4, and 9 M(acac)3's entropies of sublimation were 12 to 20% too high, which r²SCAN+rVV10's high enthalpies offset.", "Hypothetical packings were off by 24% in 25 enthalpies and 15% in 6 temperatures, in rev-vdW-DF2. The worst temperature, ZrBr4's, was off by -44%.", "A second DFT program, our DFT code, repeated 44 early crystals' static energies on the same structures. It differed by a mean 1.5% in r²SCAN+rVV10, but was always lower in rev-vdW-DF2: by 4 to 7% for compounds with carbon, and by up to 18% for halides.", "In small crystals, 680 eV (six tested) or finer grids (five) moved the static energies by 0.6% at most. Another 3 Å on the least vacuum and the mesh's least repeat (eleven) moved them by up to 0.3%, or 2% in SbI3. A larger cell for the vibrations moved six crystals' entropies by up to 1.6%, and their lowest optical modes by up to 7%, but in 39 whose first cell had forces of over 0.04 eV/Å it moved the entropy by up to 6%, and in 17 of those a low mode by 10 to 58%. ", "For a random 30 early molecules of over 35 atoms, a longer search of the gas's shapes, from another seed, gained at most 0.6 kJ/mol (0.3% of the static energy). "], "spin": {"net_unpaired_electrons": "0", "about": "No other spin of the crystal's own molecule was calculated."}, "sublimation": [{"change": "C3H9B3Cl9N3Si3, crystal → C3H9B3Cl9N3Si3, gas", "static_energy_kJ_per_mol": {"rev-vdW-DF2": 156.4, "r²SCAN-D4": 138.3, "r²SCAN+rVV10": 154.8, "PBE0-D4": 150.1, "range": "18.1 kJ/mol, 12% of their mean size"}, "enthalpy_at_298_K_kJ_per_mol": {"rev-vdW-DF2": 152.1, "r²SCAN-D4": 134.0, "r²SCAN+rVV10": 150.5, "PBE0-D4": 145.8, "range": "18.1 kJ/mol, 12% of their mean size"}, "entropy_at_298_K_and_1_bar_J_per_mol_K": 261, "zero_point_change_kJ_per_mol": -2.4}], "vapour_pressure_over_the_crystal": {"°C": [25, 150, 200, 250], "log10_Pa": {"r²SCAN-D4": [-4.8, 2.0, 3.8, 5.1], "r²SCAN+rVV10": [-7.7, 0.0, 1.9, 3.5], "PBE0-D4": [-6.9, 0.6, 2.5, 4.0]}, "K_at_which_it_is_133_Pa_(1_Torr)": {"rev-vdW-DF2": 484, "r²SCAN-D4": 425, "r²SCAN+rVV10": 479, "PBE0-D4": 463, "range": "59 K, 13% of their mean size"}}, "parts_of_the_first_static_energy_kJ_per_mol": {"parting_the_rigid_molecules_in_rev-vdW-DF2": 163.9, "their_relaxing_in_the_gas_in_rev-vdW-DF2": -7.5, "the_D4_term_of_r²SCAN-D4": 85.8, "the_D4_term_of_PBE0-D4": 157.1}, "in_rev-vdW-DF2": {"mean_bonds_Å": {"measured": {"Si–Cl": 2.031, "B–N": 1.423, "B–C": 1.579, "Si–C": 1.829}, "relaxed_crystal": {"Si–Cl": 2.061, "B–N": 1.434, "B–C": 1.588, "Si–C": 1.844}, "gas": {"Si–Cl": 2.055, "B–N": 1.434, "B–C": 1.584, "Si–C": 1.855}}, "crystal": {"density_g_per_cm3": 1.75, "short_contacts_between_molecules_Å": {"Cl···H": 2.76, "Cl···Si": 3.87, "Cl···Cl": 3.59}, "lowest_optical_modes_at_Γ_cm-1": "32 33 33 38 42 42 48 48 48 49 50 50", "space_group": "R3c", "hall_symbol": "R 3 -2\"c", "cell_Å_and_degrees": [16.869, 16.869, 12.078, 90.0, 90.0, 120.0], "fractional_sites": "Cl 0.6572 0.6359 0.5190; Cl 0.5649 0.7590 0.6072; Cl 0.7709 0.1999 0.2515; Si 0.5414 0.6485 0.5114; N 0.9969 0.9149 0.6952; C 0.1770 0.9933 0.7017; B 0.0847 0.9968 0.6958; H 0.9943 0.8532 0.6965; H 0.1714 0.9341 0.6558; H 0.2359 0.0557 0.6673"}, "gas": {"C3H9B3Cl9N3Si3": {"search": "The learned potential OrbMol-v2 relaxed 24 shaken starts, with any groups turned, and no other isomer tried. DFT relaxed the shape that it has in the crystal's start, and the potential's lowest. They ended within 0.3 kJ/mol.", "dipole_D": 4.85, "symmetry_within_0.3_Å": {"symmetry_number": 3, "is_chiral": true}, "lowest_modes_cm-1": "13 13 15 25 25 26 49 50 50 100 100 103", "structure_Å": "Cl -4.282 1.581 -3.115; Cl -1.260 1.855 -1.755; Cl -2.145 -0.951 -3.307; Cl 3.090 -4.296 -1.592; Cl 1.647 -1.317 -1.913; Cl 3.413 -2.034 0.814; Cl 1.822 3.327 4.019; Cl 1.964 1.746 1.097; Cl -0.744 3.493 1.921; Si -2.821 0.568 -2.089; Si 2.106 -2.806 -0.580; Si 0.729 2.252 2.653; N -1.506 -1.821 0.082; N -1.789 0.114 1.541; N 0.080 -1.415 1.892; C -3.449 -0.130 -0.490; C 0.574 -3.429 0.260; C -0.030 0.738 3.408; B -2.247 -0.636 0.409; B -0.314 -2.220 0.771; B -0.606 -0.218 2.282; H -1.780 -2.345 -0.747; H -2.266 0.985 1.765; H 0.949 -1.648 2.368; H -4.147 -0.942 -0.761; H -4.035 0.664 0.003; H 0.917 -4.081 1.083; H 0.039 -4.063 -0.468; H -0.813 1.097 4.099; H 0.752 0.248 4.012"}}}, "doubts": ["Some of these results are doubtful; see the notes after them."], "notes_on_the_results": {"doubts": ["Free C3H9B3Cl9N3Si3 has 2 modes under 15 cm⁻¹ in size. Unless it's only a group's turning, such a mode swings too far in the harmonic model, and each may overstate the pressure two to four times."]}, "run_times": ["r²SCAN single point on a molecule, to choose its spin, in VASP (30 atoms): 51 s on 16 vCPUs (Intel Xeon).", "rev-vdW-DF2 relaxation of a crystal and its cell in VASP (60 atoms): 291 s on 16 vCPUs (AMD EPYC).", "rev-vdW-DF2 force constants of a crystal by finite differences in VASP (60 atoms): 1,136 s on 16 vCPUs (AMD EPYC).", "phonons and free energies from the force constants, in Phonopy (60 atoms): 3 s on 4 vCPUs (AMD EPYC).", "single points on a crystal, up to r²SCAN+rVV10, in VASP (60 atoms): 285 s on 16 vCPUs (AMD EPYC).", "single points on a crystal, up to PBE0, in VASP (60 atoms): 1,792 s on 16 vCPUs (AMD EPYC).", "rev-vdW-DF2 single point on a molecule in its crystal's shape, in VASP (30 atoms): 148 s on 16 vCPUs (AMD EPYC).", "a search of a molecule's shapes, with the learned potential OrbMol-v2 (30 atoms): 41 s on 8 vCPUs (Intel Xeon).", "rev-vdW-DF2 relaxation of a molecule in VASP, 2 runs (30 atoms): 502 to 916 s each on 16 vCPUs (AMD EPYC, Intel Xeon).", "rev-vdW-DF2 force constants of a molecule by finite differences in VASP, 2 runs (30 atoms): 1,737 to 2,302 s each on 16 vCPUs (AMD EPYC).", "single points on a molecule, up to r²SCAN+rVV10, in VASP (30 atoms): 309 s on 16 vCPUs (AMD EPYC).", "single points on a molecule, up to PBE0, in VASP (30 atoms): 245 s on 16 vCPUs (AMD EPYC)."]}